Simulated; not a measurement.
{"formula": "Mg5ZnN4", "space_group": "Pmmn", "property": "Seebeck coefficient against doping and temperature", "of": {"carriers": "holes"}, "method": {"name": "Boltzmann equation at a constant relaxation time, on r²SCAN's bands with spin–orbit coupling", "program": "The DFT code and BoltzTraP2 26.3.1", "known_error": "In our only tests with gaps over 1 eV in r²SCAN, on three oxides and TiCoSb, whose gaps reach 2.2 eV, it fell short of all 14 measured coefficients, typically by a third."}, "notes": ["BoltzTraP2 interpolated the bands from 391 k-points that symmetry leaves distinct, and misses further points near the edges by about 1 meV.", "Each mass is that of one parabolic band with as many holes and the same conductivity or Seebeck coefficient.", "While one sign of carrier conducts, the coefficient depends on how the relaxation time changes with energy, and not on its length. The second set of values has scattering in proportion to the density of states, which in doped crystals missed measurements by more, nearly always falling short, and sometimes had the wrong sign.", "The highest power factor is sought among the dopings of 10¹⁷ to 10²¹ per cm³ that give the coefficient the carriers' own sign, and leave the Fermi level within 0.5 eV of the gap.", "Doping only moves the Fermi level in the static crystal's bands, which is crude at 10²¹ per cm³. Phonon drag and polarons are left out, and whether the crystal can be so doped or so heated isn't calculated.", "The remaining notes are on the crystal's structure and ground state.", "The gap in r²SCAN is typically 20 to 30% too narrow, by our tests."], "caution": "Some of these results are doubtful; see the notes after them.", "values": {"net_doping_per_cm3": [1e+18, 1e+19, 1e+20, 1e+21], "seebeck_coefficient_microvolt_per_K": {"300 K": [658, 460, 269, 102], "600 K": [739, 541, 343, 150], "900 K": [773, 576, 378, 181]}, "seebeck_coefficient_with_scattering_by_density_of_states_microvolt_per_K": {"300 K": [581, 384, 199, 81], "600 K": [692, 494, 300, 126], "900 K": [640, 541, 345, 155]}, "seebeck_coefficient_by_axis_microvolt_per_K": {"a": {"300 K": [660, 463, 271, 103], "600 K": [741, 543, 345, 152], "900 K": [774, 576, 377, 179]}, "b": {"300 K": [630, 432, 240, 78], "600 K": [709, 511, 314, 126], "900 K": [764, 578, 381, 201]}, "c": {"300 K": [634, 437, 247, 106], "600 K": [737, 539, 343, 160], "900 K": [775, 598, 402, 214]}}, "conductivity_over_relaxation_time_1e18_per_ohm_m_s": {"300 K": [0.024, 0.24, 2.4, 22], "600 K": [0.022, 0.22, 2.1, 20], "900 K": [0.019, 0.19, 1.9, 18]}, "conductivity_over_relaxation_time_by_axis_1e18_per_ohm_m_s": {"a": {"300 K": [0.065, 0.65, 6.4, 62], "600 K": [0.06, 0.6, 6.0, 57], "900 K": [0.054, 0.53, 5.3, 50]}, "b": {"300 K": [0.0048, 0.048, 0.46, 3.4], "600 K": [0.0034, 0.034, 0.33, 2.7], "900 K": [0.0028, 0.028, 0.27, 2.4]}, "c": {"300 K": [0.0017, 0.017, 0.17, 1.3], "600 K": [0.0014, 0.014, 0.14, 1.3], "900 K": [0.0013, 0.013, 0.13, 1.3]}}, "undoped_seebeck_coefficient_microvolt_per_K": {"900 K": -557}, "undoped_seebeck_coefficient_with_scattering_by_density_of_states_microvolt_per_K": {"900 K": -754}, "undoped_seebeck_coefficient_by_axis_microvolt_per_K": {"a": {"900 K": -183}, "b": {"900 K": -781}, "c": {"900 K": -796}}, "undoped_conductivity_over_relaxation_time_1e18_per_ohm_m_s": {"900 K": 0.0016}, "undoped_conductivity_over_relaxation_time_by_axis_1e18_per_ohm_m_s": {"a": {"900 K": 0.0018}, "b": {"900 K": 0.0016}, "c": {"900 K": 0.0013}}, "undoped_carriers_of_each_sign_per_cm3": {"900 K": 1.1e+16}, "fermi_level_below_the_valence_band_top_eV": {"300 K": [-0.13, -0.07, 0.0, 0.09], "600 K": [-0.32, -0.2, -0.08, 0.07], "900 K": [-0.53, -0.35, -0.17, 0.04]}, "conductivity_mass_in_electron_masses": {"300 K": [1.2, 1.2, 1.2, 1.3], "600 K": [1.3, 1.3, 1.3, 1.4], "900 K": [1.5, 1.5, 1.5, 1.6]}, "seebeck_mass_in_electron_masses": {"300 K": [3.6, 3.6, 3.7, 3.7], "600 K": [3.4, 3.4, 3.3, 3.1], "900 K": [2.9, 2.9, 2.9, 2.7]}, "highest_power_factor_over_relaxation_time_1e10_W_per_m_K2_s": {"300 K": 26, "600 K": 47, "900 K": 59}, "doping_at_that_power_factor_per_cm3": {"300 K": 5e+20, "600 K": 8e+20, "900 K": 1e+21}, "seebeck_coefficient_at_that_power_factor_microvolt_per_K": {"300 K": 144, "600 K": 173, "900 K": 184}, "gap_of_these_bands_eV": 1.42}, "structure": {"origin_choice": 2, "cell": {"a": 6.704, "b": 7.053, "c": 5.134}, "sites": [["Mg", "2a", 0.25, 0.25, 0.2218], ["Mg", "8g", 0.0025, 0.0497, 0.7488], ["Zn", "2b", 0.25, 0.75, 0.7751], ["N", "4e", 0.25, 0.0013, 0.0022], ["N", "4f", 0.0007, 0.25, 0.4514]], "relaxed_in": "r²SCAN", "starting_structure": "a calculated one from the Alexandria database"}, "ground_state": {"method": "r²SCAN", "program": "dft", "energy_above_hull_meV_per_atom": 98, "magnetic_order": "none"}, "notes_on_the_results": {"notes": ["The bands have a gap of 1.42 eV, against a gap of 1.42 eV without spin–orbit coupling.", "Within 0.3 eV of their top, the valence bands have maxima at the zone-boundary point k = (0, 0, 0.5) (one valley) and at the zone-boundary point k = (0, 0.5, 0) (one valley, 0.08 eV lower). Here k is in the reciprocal axes of the conventional cell. Valleys with a barrier of under 15 meV between them count as one.", "At 900 K and light doping, the undoped crystal's own electrons and holes shrink the second set's values, which then hang on the gap.", "The undoped values hang on the gap, and the coefficient above all on the assumption that electrons and holes have the same relaxation time. At 900 K they hold only for a perfect crystal, since a real one's defects can outnumber so few carriers. At 900 K the coefficient can be tens of μV/K off, since the sums count no state over 18 kT from the Fermi level. At 300 and 600 K the gap is too wide for the sums to give them.", "The values without an axis are for grains of all orientations side by side. It can conduct under 5% as well along b and along c as it does at best, so the coefficient there is of little use, and a few carriers of the other sign can set it."]}, "run_times": {"this_property": ["r²SCAN+SOC single point with band energies, 5 runs (20 atoms, 48 k-points): from 9 s (bands at 4 k-points) to 51 s (bands at 126 k-points) on 16 vCPUs (AMD EPYC), summing to 2.9 min.", "BoltzTraP2, band interpolation and Boltzmann transport (20 atoms, 10 bands, 391 irreducible k-points): 11 s on 4 vCPUs (Intel Xeon).", "BoltzTraP2, band interpolation and search for valleys (20 atoms, 10 bands, 391 irreducible k-points): 9 s on 4 vCPUs (Intel Xeon).", "Together these used 48 vCPU-minutes."]}}